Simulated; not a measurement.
{"formula": "SrLaAgSe2S", "space_group": "Cmcm", "property": "point defect", "of": {"defect": "Fe on La's site"}, "method": {"name": "DD-RSH-CAM supercell at one k-point, with the atoms held where r²SCAN+rVV10 left them after a search in PBEsol, and corrected for its size", "program": "VASP 6.6.1, with our DFT code for the band gap and the permittivities, and pydefect 0.10.1 for the correction", "known_error": "Only four levels of V to Ni in semiconductors were checked, which were 0.5 eV from measured ones on average and up to 1.2."}, "notes": ["Charges from +3 to −3 were calculated, in a supercell of 60 atoms whose images lie 10.8 Å apart. There, at one mean-value k-point, away from Γ, VASP relaxed 43 defect structures with PBEsol, and then, with r²SCAN+rVV10, the best at each charge that the defect held. A relaxation stops, often at its first step in the second functional, once it is predicted to gain under 4 meV more in the first or 8 meV in the second, and that gain is counted. One that runs out of steps may have up to 50 meV left. The size correction (after Kumagai and Oba) uses a static permittivity of 12.6 to 18.0 by axis.", "VASP then ran DD-RSH-CAM on six of the defect's structures and on the perfect cell, with the atoms held. Those are the states that were stable in r²SCAN or might become so, with any other spin that lay lowest in PBEsol but that neither of the two could hold, and the hybrid hasn't tested any other charge. The valence-band top is the perfect cell's highest level, moved by r²SCAN's step from its k-point to the true top, and the gap of 2.6 eV is DD-RSH-CAM's by our DFT code. DD-RSH-CAM's share of exact exchange falls from 100% at short range to 16% at long range, which is the inverse of the crystal's electronic permittivity, and is half way between at 0.4 Å.", "Only the nearest neighbours are listed, so longer bonds may be left out.", "The remaining notes are on the crystal's structure and ground state.", "r²SCAN+rVV10 puts Cu's and Ag's filled d levels too high, so such a compound's gap is typically 0.6 to 1.1 eV too narrow, and can close."], "caution": "Some of these results are doubtful; see the notes after them.", "values": {"host_band_gap_eV": 2.55, "stable_charges": [3, 0, -1], "further_charges_may_be_stable": true, "transition_levels": [{"charges": "+3/0", "above_valence_band_eV": 0.13, "below_conduction_band_eV": 2.42}, {"charges": "0/-1", "above_valence_band_eV": 0.93, "below_conduction_band_eV": 1.63}]}, "structure": {"cell": {"a": 4.251, "b": 13.63, "c": 10.77}, "sites": [["Ag", "4c", 0, 0.4772, 0.25], ["Sr", "4c", 0, 0.7426, 0.25], ["La", "4a", 0, 0, 0], ["Se", "8f", 0, 0.352, 0.065], ["S", "4c", 0, 0.0852, 0.25]], "relaxed_in": "r²SCAN+rVV10", "starting_structure": "a calculated one from the Open Quantum Materials Database"}, "ground_state": {"method": "r²SCAN+rVV10", "program": "our DFT code", "energy_above_hull_meV_per_atom": 26, "magnetic_order": "none"}, "notes_on_the_results": {"notes": ["As the Fermi level rises through the gap, the defect's charge goes from +3 to 0, then −1. (+3/0) lies 0.13 eV above the valence-band top and 2.42 eV below the conduction-band bottom. It takes more than one electron at once (negative U), and there the charge +2 lies 0.27 eV higher and +1 lies 0.01 eV higher. (0/−1) lies 0.93 eV above the valence-band top and 1.63 eV below the conduction-band bottom.", "Counting from the valence-band top, the study from r²SCAN+rVV10's energies, in HSE06's gap of 2.3 eV, has (+1/0) at 0.36 eV; (0/−1) at 1.17 eV; (−1/−2) at 2.25 eV. That puts (+1/0) 1.95 eV, (0/−1) 1.14 eV and (−1/−2) 0.06 eV below HSE06's conduction-band bottom.", "At a charge of −1, with four unpaired electrons and 98% of the atoms' spin on one Fe, it has 1 S at 2.39 Å, 4 Se at 2.78 to 2.85 Å and 2 Ag at 3.15 Å, where La had 2 S at 2.93 Å, 4 Se at 3.01 Å and 4 Ag at 3.44 Å (of which 2 Ag are now 3.66 Å away and 1 S is now 3.55 Å away), and lies 0.5 Å off the site. At a charge of 0, with five unpaired electrons and 90% of the atoms' spin on one Fe, it has 1 S at 2.34 Å, 4 Se at 2.66 to 2.69 Å and 2 Ag at 3.13 Å, where La had 2 S at 2.93 Å, 4 Se at 3.01 Å and 4 Ag at 3.44 Å (of which 2 Ag are now 3.69 Å away and 1 S is now 3.60 Å away), and lies 0.5 Å off the site. At a charge of +3, with four unpaired electrons and 90% of the atoms' spin on one Fe, it has 1 S at 2.31 Å, 4 Se at 2.39 to 2.52 Å and 2 Ag at 3.13 Å, where La had 2 S at 2.93 Å, 4 Se at 3.01 Å and 4 Ag at 3.44 Å (of which 2 Ag are now 3.68 Å away and 1 S is now 3.81 Å away), and lies 0.7 Å off the site, and 2 Se atoms have moved 1.0 Å towards the defect's site, and two Se have formed a bond of 2.37 Å.", "At a charge of +3, DD-RSH-CAM leaves a force of 0.7 eV/Å, net of any in the perfect cell, on an atom, so that state might gain up to some tenths of an eV by relaxing.", "Where Fe has a partly filled d or f shell, its levels are less sure, since its structures and spins come from semilocal functionals, and a hybrid too can misplace such a shell. Much of the conduction-band bottom lies on La, whose 4f levels r²SCAN+rVV10 misplaces, so the defect's levels are less sure than usual. That near the valence-band top, and at so high a charge, (+3/0) may not lie in the gap at all, given the error of the correction for the cell's size."]}, "run_times": {"this_property": ["Our DFT code, r²SCAN DFPT permittivity and Born charges with their ground state (12 atoms, 81 k-points, further k-points of its own for the field's response): 35 s on 16 vCPUs (AMD EPYC).", "Our DFT code, RPA@r²SCAN dielectric matrix at one q-point with its ground state (12 atoms, 3 k-points, 1,302 empty bands, 150 eV screening cutoff): 31 s on 16 vCPUs (AMD EPYC).", "Our DFT code, DD-RSH-CAM single point (12 atoms, 48 k-points): 2.5 min on 16 vCPUs (AMD EPYC).", "Our DFT code, DD-RSH-CAM's screened stand-in single point with band energies (12 atoms, 48 k-points, bands at 2 k-points): 3.0 min on 16 vCPUs (AMD EPYC).", "Our DFT code, r²SCAN single point, 2 runs (12 atoms): 12 s (48 k-points) and 20 s (144 k-points) on 4 vCPUs (AMD EPYC).", "Our DFT code, r²SCAN single point with band energies, 2 runs (12 atoms, 48 k-points): 16 s (bands at 16 k-points) and 19 s (bands at 52 k-points) on 4 vCPUs (AMD EPYC).", "Our DFT code, HSE06 single point with band energies (12 atoms, 48 k-points, bands at 2 k-points): 2.5 min on 16 vCPUs (AMD EPYC).", "Our DFT code, r²SCAN single point with band energies (12 atoms, 96 k-points, bands at 4 k-points): 20 s on 4 vCPUs (AMD EPYC).", "Our DFT code, r²SCAN DFPT Γ-point phonons, permittivity and Born charges with their ground state (12 atoms, 81 k-points, further k-points of its own for the field's response): 72 s on 16 vCPUs (AMD EPYC).", "pydefect, finite-size charge corrections, 49 runs: 2 to 3 s each on 4 vCPUs, summing to 2.0 min.", "Its runs, timed or not, include those on the perfect crystal, and the semilocal search for the defect's structures."]}}